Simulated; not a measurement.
{"formula": "Ba2Pd6AuSi", "space_group": "C2/m", "property": "plasma frequency and Fermi velocity", "method": {"name": "r²SCAN", "program": "The DFT code and BoltzTraP2 26.3.1", "known_error": "In our tests on 28 metals, its plasma frequencies missed the measured ones by 13% in the median and were mostly too high, most of all in the magnets Fe and FeSn, at 1.7 and 2.6 times the measured."}, "notes": ["BoltzTraP2 interpolated the bands from 699 irreducible k-points. The sums over the Fermi surface are at 300 K, without spin–orbit coupling. The plasma frequency is Drude's, unscreened. All electrons are taken to have one mean free path λ, which isn't calculated. Correlations that make electrons heavier are left out."], "values": {"plasma_frequency_eV": 3.26, "rms_fermi_velocity_1e5_m_per_s": 5.33, "resistivity_times_mean_free_path_1e-16_ohm_m2": 25.4, "lowest_plasma_frequency_eV": 2.77, "highest_plasma_frequency_eV": 3.67, "resistivity_times_mean_free_path_along_best_axis_1e-16_ohm_m2": 19.8, "resistivity_times_mean_free_path_along_worst_axis_1e-16_ohm_m2": 34.2}, "structure": {"cell": {"a": 11.844, "b": 5.595, "c": 8.458, "beta": 128.93}, "sites": [["Ba", "4i", 0.2686, 0, 0.8135], ["Pd", "4i", 0.254, 0, 0.3936], ["Pd", "8j", 0.0175, 0.246, 0.2941], ["Au", "2a", 0, 0, 0], ["Si", "2d", 0, 0.5, 0.5]], "relaxed_in": "r²SCAN", "starting_structure": "a calculated one from the Alexandria database"}, "ground_state": {"method": "r²SCAN", "program": "dft", "energy_above_hull_meV_per_atom": 35, "magnetic_order": "none"}, "notes_on_the_results": {"notes": ["The plasma frequency is 3.67 eV at 7° from c, 3.27 along b and 2.77 at 7° from the normal to the bc plane, with a root mean square of 3.26. On their own k-mesh, these sums have 0.31 states per eV and atom at the Fermi level.", "The resistivity times λ is 19.8 × 10⁻¹⁶ Ω m² at 8° from c, 26.1 along b and 34.2 at 8° from the normal to the bc plane, with a harmonic mean of 25.4."]}, "run_times": {"this_property": ["r²SCAN single point with band energies, 5 runs (10 atoms, 240 k-points): from 13 s (bands at 106 k-points) to 35 s (bands at 320 k-points) on 16 vCPUs (AMD EPYC), summing to 2.1 min.", "BoltzTraP2, band interpolation and Boltzmann transport, 3 runs (10 atoms, 3 bands): from 3 s (106 irreducible k-points) to 5 s (699 irreducible k-points) on 4 vCPUs (AMD EPYC), summing to 11 s.", "Together these used 35 vCPU-minutes."]}}